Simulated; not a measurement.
{"title": "Infrared bands before and after a step. First ligand exchange, on β-Si₃N₄(0001) with 6.0 NH₂ and 6.0 NH per nm²: HfI₄ binds at N–H and loses I as HI", "sort": "first ligand exchange", "process": "Steps of this sort occur in a precursor's half-cycle of atomic layer deposition. These molecules and this surface are one of many combinations that were calculated for comparison, and need not be a working process.", "equation": "N–H* + HfI₄ → N–HfI₃* + HI", "notation": "A star marks what is bound to the surface.", "surface": "β-Si₃N₄(0001) with 6.0 NH₂ and 6.0 NH per nm²", "molecules": ["HfI₄, hafnium tetraiodide", "HI, hydrogen iodide"], "series": [{"series": "on several surfaces: HfI₄ binds at X–H and loses I as HI", "what_changes": "the surface", "here": "β-Si₃N₄(0001) with 6.0 NH₂ and 6.0 NH per nm²"}, {"series": "on β-Si₃N₄(0001) with 6.0 NH₂ and 6.0 NH per nm²: MI₄ binds at N–H and loses I as HI", "what_changes": "the central atom M", "here": "Hf"}, {"series": "on β-Si₃N₄(0001) with 6.0 NH₂ and 6.0 NH per nm²: HfL₄ binds at N–H and loses L as HL", "what_changes": "the ligand L", "here": "I"}], "method": {"structures": "The slab was cut from the bulk crystal, with five atomic planes. Its lowest layers are held at the bulk's places, and their cut bonds are capped with H. Its top was annealed with the learned potential PET-MAD-S 1.6, and r²SCAN+rVV10 then chose among several forms. The cell has r²SCAN+rVV10's own lattice constants. The crystal's own narrow channels run straight through the slab, to its held back. A learned potential (or in a few steps a rule) proposed the step's product, and r²SCAN+rVV10 in our DFT code relaxed it and the surface before the step. Lower forms may exist. The periodic cell is 13.16 by 13.16 Å at 120°, with about 10 Å of vacuum along z. For this record each method relaxed all but the 60 held atoms again, in that same cell, by our quasi-Newton optimiser on VASP's forces, to 0.015 eV/Å unless a doubt says otherwise.", "dft": "Plane-wave PAW DFT in VASP 6.6.1, with a cutoff of 520 eV, the Γ point alone, Gaussian smearing of 0.01 eV, a dipole correction, and no spin unless a note says so. A value is r²SCAN+rVV10's unless it names another method.", "vibrations": "Each method's force constants are from central differences of its forces, at ±0.03 Å, or ±0.015 Å for an H on C, N, O, F or another H. Only the atoms whose positions are listed move: the added and the reacting groups, some other groups whose bond to H the step stretches, shortens or turns, and some of the atoms that hold them. The others are held in place, and atoms that a translation of the slab relates share their constants.", "bands": "A band gathers nearby modes with one assignment, and gives their summed intensity and their mean wavenumber, weighted by the intensities of r²SCAN+rVV10's modes. Another method's modes, and those with every moving H replaced by D, are matched by overlap, and left out where that is poor. Modes under 300 cm⁻¹ aren't given, nor the slab's own, nor most that are dark because like groups move out of phase. A band's coupling is the kinetic energy that the held neighbours would have as free masses, as a share of its own. It's stated from 4%, where the band is less sure, and the band is left out from 8%, or from 30% for a ligand's own motion. Some that are given still lie among the slab's own phonons, and would mix with them.", "assignments": "Our code makes the assignments, by each bond's share of the potential energy and the bends' kinetic energies. Shares are rough for bends, and for bonds in a ring or a bridge, so a name with a share under half is unsure too. “On” lists a group's bonded neighbours, and a dash says nothing of a bond's order. Symmetric and antisymmetric compare a bridge's bonds to like atoms, and otherwise the like bonds of the atom that is named first. A skeletal bend changes the directions of the named atom's bonds to heavy atoms. Its share is scaled down above 1100 cm⁻¹, where such motion is mostly recoil. A group is called hydrogen-bonded if its H points towards a C, N, O or F within 2.2 Å, and weakly so within 2.6 Å. Those limits are 2.3 and 2.9 Å for a heavier chalcogen or halogen, and 1.8 and 2.05 Å for a hydride. A force constant is the Cartesian one between the bond's two atoms, along the bond, and not a valence one.", "intensities": "An intensity is the usual double-harmonic one, per mole of cells, for only the named directions of the field. The normal one is from the slope of the whole cell's dipole, so it includes the slab's screening, and is that for a field in the vacuum. That slope is found from the forces in fields of ±0.1 V/Å in PBEsol, and otherwise from the displacements. The in-plane one sums both directions, from PBEsol's Born charges by perturbation theory, with no dipole correction. These are rough on so few k-points, and what their sum misses zero by is taken off the slab's own heavy atoms. ", "anharmonicity": "“With anharmonicity” is an estimate for stretches of H, which takes each bond as a Morse oscillator whose exponent is from DFT's forces at ±0.06 Å, with one exponent for all of a carbon's H. It's rough for hydrogen-bonded groups."}, "known_errors": ["Against 27 measured bands of groups on oxides and nitrides, mostly as powders or films, r²SCAN+rVV10's wavenumbers (with anharmonicity for stretches of H, and otherwise harmonic) are a median 1.5% off, or 27 cm⁻¹, with 11 too high. 25 are within 6%, and the worst is 9% off. Of 24 differences of 20 cm⁻¹ or more between like bands, 19 have the right sign, and their median error is 60%. 2 more measured bands couldn't be matched with a calculated one. 1 hadn't finished, and couldn't turn the verdict. That missed our marks, which were a median of 2.5%, nine in ten within 6%, four signs in five, and differences to 50%.", "Intensities weren't checked on surfaces. In 21 measured bands of 8 small gases, r²SCAN+rVV10's are a median 18% off, and lie between 0.7 and 1.6 times the measured ones, which are themselves unsure by 10 to 20%.", "The former's intensities of over 10 km/mol changed by a median of under 1% (at most 87%).", "The former's intensities of over 10 km/mol changed by a median 3% (at most 25%).", "Wavenumbers are unscaled, and are for this one structure at rest, with its periodic images moving in phase. Overtones, Fermi resonances, line widths, temperature, other conformers and sites, and coupling to groups that are held are all left out."], "before_the_step": {"moving_atoms": "Si₇N₁₀H₁₇", "modes_given": "47 of 102", "bands": [{"assignment": "antisymmetric N–H stretch of weakly hydrogen-bonded NH₂ on Si", "at": "N133 N134 N135 N142 N143 N152 N153", "modes": 7, "harmonic_per_cm": {"r²SCAN+rVV10": 3600, "rev-vdW-DF2": 3491, "PBEsol": 3509}, "with_anharmonicity_per_cm": 3441, "harmonic_with_D_per_cm": 2654, "bond_Å": {"r²SCAN+rVV10": 1.011, "rev-vdW-DF2": 1.021, "PBEsol": 1.023}, "force_constant_eV_per_Å2": 41.8, "hydrogen_bond": "2.24 Å from H to N"}, {"assignment": "symmetric N–H stretch of weakly hydrogen-bonded NH₂ on Si", "at": "N133 N134 N135 N142 N143 N152 N153", "modes": 7, "harmonic_per_cm": {"r²SCAN+rVV10": 3499, "rev-vdW-DF2": 3392, "PBEsol": 3368}, "range_per_cm": [3496, 3500], "with_anharmonicity_per_cm": 3340, "harmonic_with_D_per_cm": 2529, "normal_intensity_km_per_mol": {"r²SCAN+rVV10": 0.0, "rev-vdW-DF2": 0.3, "PBEsol": 16}, "bond_Å": {"r²SCAN+rVV10": 1.011, "rev-vdW-DF2": 1.021, "PBEsol": 1.023}, "force_constant_eV_per_Å2": 41.8, "hydrogen_bond": "2.24 Å from H to N"}, {"assignment": "N–H stretch of weakly hydrogen-bonded NH on two Si", "at": "N98 N101 N105", "modes": 3, "harmonic_per_cm": {"r²SCAN+rVV10": 3394, "rev-vdW-DF2": 3260, "PBEsol": 3161}, "with_anharmonicity_per_cm": 3222, "harmonic_with_D_per_cm": 2479, "bond_Å": {"r²SCAN+rVV10": 1.021, "rev-vdW-DF2": 1.032, "PBEsol": 1.04}, "force_constant_eV_per_Å2": 38.1, "hydrogen_bond": "2.24 Å from H to N"}, {"assignment": "scissor of NH₂ on Si", "at": "N133 N134 N135 N142 N143 N152 N153", "modes": 7, "harmonic_per_cm": {"r²SCAN+rVV10": 1536, "rev-vdW-DF2": 1486, "PBEsol": 1449}, "range_per_cm": [1522, 1540], "by_field_per_cm": {"normal": 1540, "in_plane": 1523}, "harmonic_with_D_per_cm": 1155}, {"assignment": "bend of NH on two Si", "at": "N98 N101 N105", "modes": 3, "harmonic_per_cm": {"r²SCAN+rVV10": 1219, "rev-vdW-DF2": 1194, "PBEsol": 1192}, "range_per_cm": [1212, 1232], "by_field_per_cm": {"normal": 1231, "in_plane": 1218}, "harmonic_with_D_per_cm": 1050}, {"assignment": "antisymmetric Si–N stretch of NH on two Si", "at": "N98 N101 N105", "coupling_percent": 4, "modes": 3, "harmonic_per_cm": {"r²SCAN+rVV10": 951, "rev-vdW-DF2": 928, "PBEsol": 934}, "range_per_cm": [944, 957], "by_field_per_cm": {"normal": 946, "in_plane": 951}, "bond_Å": {"r²SCAN+rVV10": 1.709, "rev-vdW-DF2": 1.718, "PBEsol": 1.718}, "force_constant_eV_per_Å2": 20.4}, {"assignment": "rock of NH₂ on Si", "at": "N133 N134 N135 N142 N143 N152 N153", "mixed_with": "motion of the slab's own bonds (8%)", "modes": 7, "harmonic_per_cm": {"r²SCAN+rVV10": 877, "rev-vdW-DF2": 864, "PBEsol": 877}, "range_per_cm": [869, 908], "by_field_per_cm": {"normal": 900, "in_plane": 877}, "harmonic_with_D_per_cm": 703}, {"assignment": "Si–N stretch of NH₂ on Si", "at": "N133 N134 N135 N142 N143 N152 N153", "mixed_with": "motion of the slab's own bonds (13%)", "modes": 7, "harmonic_per_cm": {"r²SCAN+rVV10": 834, "rev-vdW-DF2": 809, "PBEsol": 822}, "range_per_cm": [820, 851], "by_field_per_cm": {"normal": 851, "in_plane": 829}, "harmonic_with_D_per_cm": 789, "bond_Å": {"r²SCAN+rVV10": 1.728, "rev-vdW-DF2": 1.741, "PBEsol": 1.732}, "force_constant_eV_per_Å2": 20.2}, {"assignment": "bend of NH on two Si", "at": "N98 N101 N105", "share_percent": 70, "modes": 3, "harmonic_per_cm": {"r²SCAN+rVV10": 779, "rev-vdW-DF2": 785, "PBEsol": 833}, "range_per_cm": [775, 786], "normal_intensity_km_per_mol": {"r²SCAN+rVV10": 0.5, "rev-vdW-DF2": 0.4, "PBEsol": 20}}], "strongest_left_out_for_their_coupling": ["wag of NH₂ on Si", "torsion of NH₂ on Si", "symmetric Si–N stretch of NH on two Si", "skeletal bend at Si on four N", "skeletal bend at NH on two Si"]}, "after_the_step": {"moving_atoms": "HfSi₈N₁₀H₁₆I₃", "modes_given": "47 of 114", "bands": [{"assignment": "antisymmetric N–H stretch of weakly hydrogen-bonded NH₂ on Si", "at": "N152", "modes": 1, "harmonic_per_cm": {"r²SCAN+rVV10": 3619, "rev-vdW-DF2": 3511, "PBEsol": 3499}, "with_anharmonicity_per_cm": 3460, "harmonic_with_D_per_cm": 2660, "bond_Å": {"r²SCAN+rVV10": 1.008, "rev-vdW-DF2": 1.017, "PBEsol": 1.02}, "force_constant_eV_per_Å2": 42.8, "hydrogen_bond": "2.30 Å from H to N"}, {"assignment": "antisymmetric N–H stretch of NH₂ on Si", "at": "N135", "modes": 1, "harmonic_per_cm": {"r²SCAN+rVV10": 3587, "rev-vdW-DF2": 3482, "PBEsol": 3507}, "with_anharmonicity_per_cm": 3429, "harmonic_with_D_per_cm": 2643, "normal_intensity_km_per_mol": {"r²SCAN+rVV10": 1.4, "rev-vdW-DF2": 1.2, "PBEsol": 2.3}, "bond_Å": {"r²SCAN+rVV10": 1.012, "rev-vdW-DF2": 1.021, "PBEsol": 1.022}, "force_constant_eV_per_Å2": 41.7}, {"assignment": "antisymmetric N–H stretch of weakly hydrogen-bonded NH₂ on Si", "at": "N133 N142", "modes": 2, "harmonic_per_cm": {"r²SCAN+rVV10": 3570, "rev-vdW-DF2": 3460, "PBEsol": 3477}, "range_per_cm": [3558, 3580], "with_anharmonicity_per_cm": 3411, "harmonic_with_D_per_cm": 2627, "normal_intensity_km_per_mol": {"r²SCAN+rVV10": 1.0, "rev-vdW-DF2": 0.9, "PBEsol": 0.3}, "bond_Å": {"r²SCAN+rVV10": 1.012, "rev-vdW-DF2": 1.022, "PBEsol": 1.023}, "force_constant_eV_per_Å2": 41.5, "hydrogen_bond": "2.41 Å from H to N"}, {"assignment": "N–H stretch of NH on two Si", "at": "N105", "modes": 1, "harmonic_per_cm": {"r²SCAN+rVV10": 3519, "rev-vdW-DF2": 3411, "PBEsol": 3422}, "with_anharmonicity_per_cm": 3359, "harmonic_with_D_per_cm": 2571, "bond_Å": {"r²SCAN+rVV10": 1.013, "rev-vdW-DF2": 1.023, "PBEsol": 1.024}, "force_constant_eV_per_Å2": 41.1}, {"assignment": "symmetric N–H stretch of NH₂ on Si", "at": "N135", "modes": 1, "harmonic_per_cm": {"r²SCAN+rVV10": 3498, "rev-vdW-DF2": 3395, "PBEsol": 3413}, "with_anharmonicity_per_cm": 3341, "harmonic_with_D_per_cm": 2530, "bond_Å": {"r²SCAN+rVV10": 1.012, "rev-vdW-DF2": 1.022, "PBEsol": 1.022}, "force_constant_eV_per_Å2": 41.6}, {"assignment": "N–H stretch of weakly hydrogen-bonded NH₂ on Hf and Si", "at": "N134", "share_percent": 54, "mixed_with": "antisymmetric N–H stretch of hydrogen-bonded NH₂ on Hf and Si (45%)", "modes": 1, "harmonic_per_cm": {"r²SCAN+rVV10": 3491, "rev-vdW-DF2": 3384, "PBEsol": 3377}, "with_anharmonicity_per_cm": 3326, "bond_Å": {"r²SCAN+rVV10": 1.016, "rev-vdW-DF2": 1.026, "PBEsol": 1.028}, "force_constant_eV_per_Å2": 39.7, "hydrogen_bond": "2.23 Å from H to N"}, {"assignment": "antisymmetric N–H stretch of hydrogen-bonded NH₂ on Hf and Si", "at": "N143", "share_percent": 53, "mixed_with": "N–H stretch of weakly hydrogen-bonded NH₂ on Hf and Si (46%)", "modes": 1, "harmonic_per_cm": {"r²SCAN+rVV10": 3489, "rev-vdW-DF2": 3375, "PBEsol": 3362}, "with_anharmonicity_per_cm": 3324, "bond_Å": {"r²SCAN+rVV10": 1.017, "rev-vdW-DF2": 1.027, "PBEsol": 1.03}, "force_constant_eV_per_Å2": 39.4, "hydrogen_bond": "2.55 Å from H to I or N"}, {"assignment": "symmetric N–H stretch of weakly hydrogen-bonded NH₂ on Si", "at": "N133 N142", "modes": 2, "harmonic_per_cm": {"r²SCAN+rVV10": 3459, "rev-vdW-DF2": 3338, "PBEsol": 3285}, "range_per_cm": [3456, 3475], "with_anharmonicity_per_cm": 3286, "harmonic_with_D_per_cm": 2508, "bond_Å": {"r²SCAN+rVV10": 1.013, "rev-vdW-DF2": 1.024, "PBEsol": 1.027}, "force_constant_eV_per_Å2": 40.6, "hydrogen_bond": "2.54 Å from H to I or N"}, {"assignment": "N–H stretch of weakly hydrogen-bonded NH₂ on Si", "at": "N152", "modes": 1, "harmonic_per_cm": {"r²SCAN+rVV10": 3431, "rev-vdW-DF2": 3315, "PBEsol": 3322}, "with_anharmonicity_per_cm": 3260, "harmonic_with_D_per_cm": 2490, "bond_Å": {"r²SCAN+rVV10": 1.016, "rev-vdW-DF2": 1.027, "PBEsol": 1.028}, "force_constant_eV_per_Å2": 40.1}, {"assignment": "less bonded N–H stretch of hydrogen-bonded NH₂ on Hf and Si", "at": "N153", "modes": 1, "harmonic_per_cm": {"r²SCAN+rVV10": 3408, "rev-vdW-DF2": 3298, "PBEsol": 3301}, "with_anharmonicity_per_cm": 3244, "harmonic_with_D_per_cm": 2494, "bond_Å": {"r²SCAN+rVV10": 1.022, "rev-vdW-DF2": 1.032, "PBEsol": 1.034}, "force_constant_eV_per_Å2": 38.1, "hydrogen_bond": "2.76 Å from H to I"}, {"assignment": "symmetric N–H stretch of hydrogen-bonded NH₂ on Hf and Si", "at": "N143", "modes": 1, "harmonic_per_cm": {"r²SCAN+rVV10": 3398, "rev-vdW-DF2": 3289, "PBEsol": 3263}, "with_anharmonicity_per_cm": 3229, "harmonic_with_D_per_cm": 2458, "normal_intensity_km_per_mol": {"r²SCAN+rVV10": 0.0, "rev-vdW-DF2": 0.1, "PBEsol": 0.0}, "bond_Å": {"r²SCAN+rVV10": 1.018, "rev-vdW-DF2": 1.028, "PBEsol": 1.031}, "force_constant_eV_per_Å2": 39.0, "hydrogen_bond": "2.37 Å from H to I or N"}, {"assignment": "N–H stretch of weakly hydrogen-bonded NH₂ on Hf and Si", "at": "N134", "modes": 1, "harmonic_per_cm": {"r²SCAN+rVV10": 3275, "rev-vdW-DF2": 3161, "PBEsol": 3146}, "with_anharmonicity_per_cm": 3088, "harmonic_with_D_per_cm": 2382, "bond_Å": {"r²SCAN+rVV10": 1.027, "rev-vdW-DF2": 1.038, "PBEsol": 1.041}, "force_constant_eV_per_Å2": 35.6, "hydrogen_bond": "2.54 Å from H to I"}, {"assignment": "N–H stretch of hydrogen-bonded NH₂ on Hf and Si", "at": "N153", "modes": 1, "harmonic_per_cm": {"r²SCAN+rVV10": 3204, "rev-vdW-DF2": 3087, "PBEsol": 2997}, "with_anharmonicity_per_cm": 3018, "harmonic_with_D_per_cm": 2327, "bond_Å": {"r²SCAN+rVV10": 1.035, "rev-vdW-DF2": 1.046, "PBEsol": 1.054}, "force_constant_eV_per_Å2": 33.2, "hydrogen_bond": "2.05 Å from H to N"}, {"assignment": "N–H stretch of hydrogen-bonded NH on two Si", "at": "N98", "modes": 1, "harmonic_per_cm": {"r²SCAN+rVV10": 3105, "rev-vdW-DF2": 2959, "PBEsol": 2779}, "with_anharmonicity_per_cm": 2877, "harmonic_with_D_per_cm": 2273, "bond_Å": {"r²SCAN+rVV10": 1.034, "rev-vdW-DF2": 1.047, "PBEsol": 1.061}, "force_constant_eV_per_Å2": 32.2, "hydrogen_bond": "1.85 Å from H to N"}, {"assignment": "scissor of NH₂ on Si", "at": "N133 N135 N142 N152", "modes": 4, "harmonic_per_cm": {"r²SCAN+rVV10": 1561, "rev-vdW-DF2": 1514, "PBEsol": 1484}, "range_per_cm": [1529, 1577], "harmonic_with_D_per_cm": 1168}, {"assignment": "scissor of NH₂ on Hf and Si", "at": "N134 N143 N153", "modes": 3, "harmonic_per_cm": {"r²SCAN+rVV10": 1539, "rev-vdW-DF2": 1492, "PBEsol": 1461}, "range_per_cm": [1534, 1554], "by_field_per_cm": {"normal": 1544, "in_plane": 1536}, "harmonic_with_D_per_cm": 1131}, {"assignment": "bend of NH on two Si", "at": "N98", "modes": 1, "harmonic_per_cm": {"r²SCAN+rVV10": 1259, "rev-vdW-DF2": 1245, "PBEsol": 1264}, "normal_intensity_km_per_mol": {"r²SCAN+rVV10": 0.0, "rev-vdW-DF2": 0.0, "PBEsol": 0.3}}, {"assignment": "bend of NH on two Si", "at": "N105", "share_percent": 73, "mixed_with": "antisymmetric Si–N stretch of NH on two Si (23%)", "modes": 1, "harmonic_per_cm": {"r²SCAN+rVV10": 1166, "rev-vdW-DF2": 1135, "PBEsol": 1115}, "harmonic_with_D_per_cm": 1050}, {"assignment": "wag of NH₂ on Hf and Si", "at": "N153", "share_percent": 53, "mixed_with": "twist of NH₂ on Hf and Si (36%)", "modes": 1, "harmonic_per_cm": {"r²SCAN+rVV10": 1078, "rev-vdW-DF2": 1050, "PBEsol": 1057}}, {"assignment": "antisymmetric Si–N stretch of N on Hf and two Si", "at": "N101", "share_percent": 46, "modes": 1, "harmonic_per_cm": {"r²SCAN+rVV10": 1048, "rev-vdW-DF2": 1019, "PBEsol": 1034}, "harmonic_with_D_per_cm": 1036, "bond_Å": {"r²SCAN+rVV10": 1.706, "rev-vdW-DF2": 1.715, "PBEsol": 1.71}, "force_constant_eV_per_Å2": 18.8}, {"assignment": "wag of NH₂ on Hf and Si", "at": "N153", "share_percent": 34, "mixed_with": "twist of NH₂ on Hf and Si (24%); antisymmetric Si–N stretch of N on Hf and two Si (18%)", "modes": 1, "harmonic_per_cm": {"r²SCAN+rVV10": 1041, "rev-vdW-DF2": 1014, "PBEsol": 1000}, "normal_intensity_km_per_mol": {"r²SCAN+rVV10": 1.2, "rev-vdW-DF2": 4.6, "PBEsol": 6.2}}, {"assignment": "twist of NH₂ on Hf and Si", "at": "N134", "share_percent": 61, "mixed_with": "wag of NH₂ on Hf and Si (22%)", "modes": 1, "harmonic_per_cm": {"r²SCAN+rVV10": 971, "rev-vdW-DF2": 950, "PBEsol": 940}}, {"assignment": "antisymmetric Si–N stretch of NH on two Si", "at": "N98 N105", "share_percent": 78, "modes": 2, "harmonic_per_cm": {"r²SCAN+rVV10": 953, "rev-vdW-DF2": 932, "PBEsol": 935}, "range_per_cm": [934, 965], "by_field_per_cm": {"normal": 944, "in_plane": 954}, "bond_Å": {"r²SCAN+rVV10": 1.708, "rev-vdW-DF2": 1.716, "PBEsol": 1.716}, "force_constant_eV_per_Å2": 20.4}, {"assignment": "wag of NH₂ on Hf and Si", "at": "N134", "share_percent": 73, "modes": 1, "harmonic_per_cm": {"r²SCAN+rVV10": 921, "rev-vdW-DF2": 898, "PBEsol": 885}}, {"assignment": "rock of NH₂ on Si", "at": "N133 N135", "share_percent": 58, "modes": 3, "harmonic_per_cm": {"r²SCAN+rVV10": 887, "rev-vdW-DF2": 870, "PBEsol": 863}, "range_per_cm": [883, 896]}, {"assignment": "Si–N stretch of NH₂ on Si", "at": "N133 N135 N142 N152", "share_percent": 59, "mixed_with": "motion of the slab's own bonds (15%); rock of NH₂ on Si (12%)", "modes": 5, "harmonic_per_cm": {"r²SCAN+rVV10": 857, "rev-vdW-DF2": 834, "PBEsol": 835}, "range_per_cm": [840, 873], "by_field_per_cm": {"normal": 868, "in_plane": 853}, "harmonic_with_D_per_cm": 799, "bond_Å": {"r²SCAN+rVV10": 1.719, "rev-vdW-DF2": 1.732, "PBEsol": 1.728}, "force_constant_eV_per_Å2": 21.0}, {"assignment": "rock of NH₂ on Si", "at": "N142", "share_percent": 66, "modes": 1, "harmonic_per_cm": {"r²SCAN+rVV10": 819, "rev-vdW-DF2": 802, "PBEsol": 800}}, {"assignment": "Si–N stretch of NH₂ on Hf and Si", "at": "N134 N143", "share_percent": 50, "modes": 3, "harmonic_per_cm": {"r²SCAN+rVV10": 815, "rev-vdW-DF2": 788, "PBEsol": 799}, "range_per_cm": [771, 831], "by_field_per_cm": {"normal": 826, "in_plane": 812}, "harmonic_with_D_per_cm": 791, "bond_Å": {"r²SCAN+rVV10": 1.757, "rev-vdW-DF2": 1.769, "PBEsol": 1.762}, "force_constant_eV_per_Å2": 16.5}, {"assignment": "bend of NH on two Si", "at": "N98", "share_percent": 54, "modes": 1, "harmonic_per_cm": {"r²SCAN+rVV10": 795, "rev-vdW-DF2": 796}, "normal_intensity_km_per_mol": {"r²SCAN+rVV10": 1.2, "rev-vdW-DF2": 5.3}}, {"assignment": "wag of NH₂ on Hf and Si", "at": "N143", "share_percent": 29, "mixed_with": "Si–N stretch of NH₂ on Hf and Si (22%)", "coupling_percent": 4, "modes": 1, "harmonic_per_cm": {"r²SCAN+rVV10": 786, "rev-vdW-DF2": 764, "PBEsol": 748}}, {"assignment": "rock of NH₂ on Hf and Si", "at": "N143", "share_percent": 28, "mixed_with": "twist of NH₂ on Hf and Si (28%)", "coupling_percent": 6, "modes": 1, "harmonic_per_cm": {"r²SCAN+rVV10": 702, "rev-vdW-DF2": 685, "PBEsol": 682}}], "strongest_left_out_for_their_coupling": ["wag of NH₂ on Si", "Si–N stretch of NH₂ on Hf and Si", "symmetric Si–N stretch of NH on two Si", "skeletal bend at Si on four N", "skeletal bend at Si on Hf and four N", "skeletal bend at NH on two Si"]}, "difference_spectrum": {"about": "r²SCAN+rVV10's harmonic spectrum of the moving groups alone, after the step less before, for a field along the normal, with Gaussian lines 20 cm⁻¹ wide at half height. These are its largest peaks above 1120 cm⁻¹ that come from the bands given, each as the km/mol of one line of the same height. A band that only shifts makes a loss beside a gain, though one of the two can be too low or too weak to be listed. Gases aren't included. Nor are any groups that were held, whose intensities can change by as much or more, as an adsorbate screens or turns them.", "peaks": [{"per_cm": 3600, "mostly": "antisymmetric N–H stretch of weakly hydrogen-bonded NH₂ on Si"}, {"per_cm": 3490, "mostly": "N–H stretch of weakly hydrogen-bonded NH₂ on Hf and Si"}, {"per_cm": 3457, "mostly": "symmetric N–H stretch of weakly hydrogen-bonded NH₂ on Si"}, {"per_cm": 3431, "mostly": "N–H stretch of weakly hydrogen-bonded NH₂ on Si"}, {"per_cm": 3393, "mostly": "N–H stretch of weakly hydrogen-bonded NH on two Si"}, {"per_cm": 3275, "mostly": "N–H stretch of weakly hydrogen-bonded NH₂ on Hf and Si"}, {"per_cm": 3204, "mostly": "N–H stretch of hydrogen-bonded NH₂ on Hf and Si"}, {"per_cm": 3105, "mostly": "N–H stretch of hydrogen-bonded NH on two Si"}, {"per_cm": 1575, "mostly": "scissor of NH₂ on Si"}, {"per_cm": 1540, "mostly": "scissor of NH₂ on Si"}, {"per_cm": 1232, "mostly": "bend of NH on two Si"}, {"per_cm": 1166, "mostly": "bend of NH on two Si"}], "held_groups": "By PBEsol's forces in fields of ±0.1 V/Å, and with each bond as a local mode, the held bonds' stretches' summed normal intensity goes from 133 to 86 km/mol for 10 N–H."}, "run_times": ["r²SCAN+rVV10 relaxation in VASP, after a rough warm-up in PBEsol, 2 runs (159 to 162 atoms): 755 to 837 s each on 32 vCPUs (AMD EPYC).", "r²SCAN+rVV10 force constants and dipole derivatives by finite differences in VASP, after a rough warm-up in PBEsol, 24 runs (159 to 162 atoms): 1,017 to 8,883 s each on 32 vCPUs (AMD EPYC, Intel Xeon).", "rev-vdW-DF2 relaxation in VASP, after a rough warm-up in PBEsol, 2 runs (159 to 162 atoms): 1,070 to 1,133 s each on 16 vCPUs (AMD EPYC, Intel Xeon).", "rev-vdW-DF2 force constants and dipole derivatives by finite differences in VASP, after a rough warm-up in PBEsol, 21 runs (159 to 162 atoms): 813 to 8,922 s each on 16 vCPUs (AMD EPYC, Intel Xeon).", "PBEsol relaxation in VASP, after a rough warm-up in PBEsol, 2 runs (159 to 162 atoms): 748 to 1,171 s each on 16 vCPUs (AMD EPYC, Intel Xeon).", "PBEsol force constants and dipole derivatives by finite differences in VASP, after a rough warm-up in PBEsol, 21 runs (159 to 162 atoms): 569 to 5,440 s each on 16 vCPUs (AMD EPYC, Intel Xeon).", "PBEsol Born charges by perturbation theory in VASP, after a rough warm-up in PBEsol, 2 runs (159 to 162 atoms): 4,001 to 10,321 s each on 16 vCPUs (AMD EPYC).", "PBEsol forces in two fields along the normal in VASP, after a rough warm-up in PBEsol, 2 runs (159 to 162 atoms): 367 to 457 s each on 16 vCPUs (AMD EPYC, Intel Xeon)."]}